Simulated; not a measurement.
{"formula": "K2Ga4O7", "space_group": "P-31m", "property": "Bader charges", "method": {"name": "r²SCAN, with Bader's analysis of the density", "program": "our DFT code", "known_error": "In our tests on over 100 crystals, our DFT code's and VASP's mean charges of an element differed by 0.01 e in the median, and by about 0.3 e at most, in perchlorates, where our DFT code's match a calculation with all the electrons."}, "notes": ["Sites are numbered by element in the order of the structure's list, and are given only where an element's atoms differ by 0.05 e or more.", "A Bader charge is not an oxidation state: in a salt it's usually smaller, and in an alloy it also counts how the atoms share the space.", "Our own script averages the atoms' charges, and gives any maximum of the density on a bond between two like atoms of a non-metal or metalloid to those atoms.", "The remaining notes are on the crystal's structure and ground state.", "The gap in r²SCAN is typically 20 to 30% too narrow, by our tests."], "structure": {"cell": {"a": 5.122, "c": 6.801}, "sites": [["K", "2c", "1/3", "2/3", 0], ["Ga", "2d", "1/3", "2/3", 0.5], ["Ga", "2e", 0, 0, 0.2709], ["O", "1a", 0, 0, 0], ["O", "6k", 0.352, 0, 0.337]], "relaxed_in": "r²SCAN", "starting_structure": "a calculated one, made by putting other elements into a structure from the Materials Project or the Crystallography Open Database and relaxing it with the learned potential PET-OMat"}, "values": {"mean_charges_e": {"K": 0.84, "Ga": 1.95, "O": -1.35}, "charges_of_unlike_sites_e": {"Ga1": 2.0, "Ga2": 1.9, "O1": -1.42, "O2": -1.34}, "mean_basin_volumes_Å3": {"K": 16.3, "Ga": 7.7, "O": 13.0}}, "ground_state": {"method": "r²SCAN", "program": "our DFT code", "energy_above_hull_meV_per_atom": 0, "magnetic_order": "none"}, "run_times": {"this_property": ["Our DFT code, r²SCAN single point with Bader charges (13 atoms, 294 k-points): 17 s on 4 vCPUs (Intel Xeon)."]}}